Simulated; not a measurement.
{"formula": "MgFe2O4", "space_group": "Imma", "property": "the elastic constants, and the bulk, shear and Young's moduli", "method": {"name": "small strains, starting from the crystal as relaxed in r²SCAN+D4", "program": "our DFT code", "run_in": "r²SCAN+D4", "as_run": ["Our DFT code strained the relaxed crystal, in r²SCAN+D4."], "by_quantity": ["elastic constant C₁₁, elastic constant C₁₂, elastic constant C₁₃, elastic constant C₃₃, elastic constant C₄₄, elastic constant C₆₆: r²SCAN+D4; in the model cell's axes, which needn't be the real crystal's"], "in_general": "The cell is strained slightly along each independent direction, its atoms are relaxed, and the elastic constants are read from the stresses, in the ground state's own method and magnetic order. The moduli are Hill's means for a dense polycrystal at 0 K. They say how a perfect crystal gives at first, and nothing of when it yields or breaks. Our DFT code, VASP or ABINIT gives the forces and stresses, and our own scripts fit the constants to them. Outside our DFT code they also relax the atoms, and they correct VASP's stress for its cutoff.", "caveats": ["The real crystal is a cubic spinel that is mostly inverse, with Mg and Fe mixed on the octahedral sites. This is an ordered model of the wholly inverse one, in Imma, whose a and b axes lie at 45° to the cube's."]}, "notes": ["Our DFT code strained the relaxed crystal, in r²SCAN+D4."], "structure": {"cell": {"a": 5.878, "b": 5.911, "c": 8.308}, "sites": [["Mg", "4a", 0, 0, 0], ["Fe", "4c", 0.25, 0.25, 0.25], ["Fe", "4e", 0, 0.25, 0.6204], ["O", "8h", 0, 0.0124, 0.2492], ["O", "8i", 0.2413, 0.25, 0.0125]], "relaxed_in": "r²SCAN+D4", "starting_structure": "a guess, made by putting its elements into the structure of NiFe2O4 from the Materials Project"}, "values": {"bulk_modulus_in_GPa": 185, "shear_modulus_in_GPa": 83, "Young's_modulus_in_GPa": 216}, "notes_on_the_results": {"notes": ["Elastic constants in GPa (atoms relaxed under strains of about 1%, x along a and y in the plane of a and b): C₁₁ = 304, C₁₂ = 109, C₁₃ = 136, C₂₂ = 303, C₂₃ = 149, C₃₃ = 273, C₄₄ = 98.7, C₅₅ = 99.4, C₆₆ = 63.2.", "A polycrystal, by Hill's mean: bulk modulus 185 GPa, shear modulus 82.8 GPa, Young's modulus 216 GPa, Poisson's ratio 0.31.", "A scan of these strained cells with the program dftd4 found no sharp step in D4."]}, "run_times": {"this_calculation": ["Our DFT code, r²SCAN+D4 relaxation in a fixed cell for the elastic constants, 7 runs (14 atoms, 7×7×7 k-mesh, spin-polarised): from 9 s (1 step) to 1.7 min (4 steps) on 16 vCPUs, summing to 6.3 min.", "dftd4, D4 dispersion coefficients under strain (14 atoms): 1 s on 4 vCPUs (AMD EPYC).", "Together these used 1.7 vCPU-hours."]}}